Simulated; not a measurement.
{"material": "I4/mmm NbPd₃(001) on P-6m2 NbN(10-10)", "family": "joints between two conductors", "design": {"substrate": "NbN P-6m2", "film": "NbPd3", "fit": 1}, "method": "One abrupt interface between two stoichiometric slabs in vacuum, at 0 K, with the film strained to the substrate. Indices are on the axes of each space group's standard setting. Each crystal was relaxed beforehand in r²SCAN+rVV10 in VASP. The learned potential PET-MAD ranked its faces and endings, and with D3 chose the arrangement, and but for magnetic metals and some other magnets set the film's thinning and inner displacements and each slab's far face, which DFT holds as they are. r²SCAN+rVV10 in our DFT code (PAW, 480 eV, dipole correction) relaxed up to 6 Å on each side of the interface, and the same atoms of each slab alone, for up to three pairs of endings. The values are those of the pair with the highest work of separation less the cost of its two cuts, which is the potential's less what the bare slabs gain in DFT.", "check_against_measurements": {"summary": "The works were compared with published values for 30 pairs. The 6 pairs of solid elements, whose values rest on estimated surface energies, were 0.27 J/m² off (root mean square), but the 24 of a metal on a carbide, nitride or boride, mostly measured as liquid drops and then raised by 28% (the median by which the solid metals' calculated surface energies exceed their liquids' measured surface tensions), were 1.3 J/m² too high on average, and their differences hardly beat predicting none (1.15 against 1.26 J/m²). The work functions of 41 faces, nearly all of elements, were 0.31 eV off, and 0.11 eV too low on average. Works between other compounds, and the distance, are unchecked. About a fifth of the library was added after this comparison: most of its magnets, ordered alloys and semimetals, every crystal of over 24 atoms, and those with Pr, Nd or a noble gas.", "properties": {"work of separation": {"bar": "missed, with an error in a change of 1.18 J/m², against a bar of 0.45 and 1.44 for predicting no change", "least_change_taken_as_resolved": "1.45 J/m²"}, "contact potential": {"bar": "missed, with an error in a change of 0.41 eV, against a bar of 0.30 and 0.82 for predicting no change", "least_change_taken_as_resolved": "0.45 eV"}}}, "warnings": ["Nothing tests how far the two crystals would react in time, or whether this interface could be grown. Other faces, endings or oxygen contents can give very different values."], "substrate": {"formula": "NbN", "space_group": "P-6m2", "lattice_lengths_A": [2.948, 2.948, 2.873], "face": "(10-10)", "cells_in_the_ending": 1, "outer_planes_before_relaxing": "N, Nb at 0.9 Å, N at 2.6 Å", "on_the_relaxed_bare_face": "each element's outermost atom lies at a depth of 0.0 Å for N and 0.6 Å for Nb", "bare_work_function_eV": 5.61}, "film": {"formula": "NbPd3", "space_group": "I4/mmm", "lattice_lengths_A": [3.896, 3.896, 7.995], "face": "(001)", "cells_in_the_ending": 1, "outer_planes_before_relaxing": "NbPd, Pd₂ at 2.0 Å", "on_the_relaxed_bare_face": "each element's outermost atom lies at a depth of 0.0 Å for Pd and 0.1 Å for Nb", "note": "The lattice lengths are the unstrained crystal's, and the bare levels the strained film's.", "bare_work_function_eV": 4.77}, "fit": "5 cells of NbPd₃(001) on 9 of NbN(10-10), with [2-10] along [0001], in 76.2 Å² and 150 atoms; the film is strained by +1.5% and −1.1% in the plane and −0.1% along its normal", "values": {"work_of_separation_J_per_m2": 3.43, "shortest_distance_across_A": 2.03, "contact_potential_eV": -0.84}, "standard_errors": {}, "definitions": {"work_of_separation_J_per_m2": "The energy to part the interface into two relaxed slabs, with the film still strained.", "shortest_distance_across_A": "The shortest distance between an atom of the substrate and one of the film.", "contact_potential_eV": "The film's work function less the substrate's, on the bare faces that join."}, "search": ["the learned potential PET-MAD, with D3's dispersion, relaxed 32 placings of 2 pairs of endings, and has a work of separation of 3.62 J/m² for this one", "NbN ends, before relaxing and in one cell of its face, in N, Nb at 0.9 Å, N at 2.6 Å", "NbPd₃ ends, before relaxing and in one cell of its face, in NbPd, Pd₂ at 2.0 Å"], "other_endings": [], "bonding": "shortest distance across 2.03 Å (Nb–N, the film's atom first); contacts within 1.17 times their covalent radii and 0.7 Å of both atoms' shortest: Nb–N 6.6 per nm² at 2.03–2.09 Å, Pd–N 5.2 per nm² at 2.06–2.08 Å, Pd–Nb 1.3 per nm² at 2.91 Å", "structure": {"cell_A": [[8.618, 0.0, 0.0], [0.0, 8.844, 0.0], [0.0, 0.0, 35.84]], "symbols": "Nb N Nb N Nb N Nb N Nb N Nb N Nb N Nb N Nb N Nb N Nb N Nb N Nb N Nb N Nb N Nb N Nb N Nb N Nb N Nb N Nb N Nb N Nb N Nb N Nb N Nb N Nb N Nb N Nb N Nb N Nb N Nb N Nb N Nb N Nb N Nb N Nb N Nb N Nb N Nb N Nb N Nb N Nb N Nb N Nb N Pd Pd Nb Pd Pd Pd Nb Pd Pd Pd Nb Pd Pd Pd Nb Pd Pd Pd Nb Pd Pd Pd Nb Pd Pd Pd Nb Pd Pd Pd Nb Pd Pd Pd Nb Pd Pd Pd Nb Pd Pd Pd Nb Pd Pd Pd Nb Pd Pd Pd Nb Pd Pd Pd Nb Pd Pd Pd Nb Pd", "substrate_atoms": 90, "positions_from_the_learned_potential_A": [[8.62, 2.95, 6.56], [1.43, 1.47, 7.4], [8.62, 1.47, 9.08], [1.43, 8.84, 9.94], [0.0, 2.95, 11.65], [1.44, 1.47, 12.5], [0.01, 1.48, 14.21], [1.46, 0.01, 15.03], [0.03, 8.84, 16.73], [1.5, 1.52, 17.51], [8.62, 5.89, 6.56], [1.43, 4.42, 7.4], [8.62, 4.42, 9.08], [1.43, 2.95, 9.94], [0.0, 5.9, 11.65], [1.44, 4.42, 12.5], [8.62, 4.42, 14.21], [1.43, 2.96, 15.07], [8.62, 2.95, 16.84], [1.38, 4.51, 17.52], [8.62, 8.84, 6.56], [1.43, 7.37, 7.4], [8.62, 7.37, 9.08], [1.43, 5.9, 9.94], [0.0, 8.84, 11.65], [1.44, 7.37, 12.5], [0.0, 7.37, 14.2], [1.43, 5.9, 15.05], [8.59, 5.92, 16.75], [1.43, 7.32, 17.47], [2.87, 2.95, 6.56], [4.31, 1.47, 7.4], [2.87, 1.47, 9.08], [4.31, 8.84, 9.94], [2.87, 2.95, 11.65], [4.31, 1.47, 12.5], [2.88, 1.48, 14.2], [4.31, 0.0, 15.06], [2.87, 8.84, 16.78], [4.22, 1.49, 17.56], [2.87, 5.89, 6.56], [4.31, 4.42, 7.4], [2.87, 4.42, 9.08], [4.31, 2.95, 9.94], [2.87, 5.9, 11.65], [4.31, 4.42, 12.5], [2.87, 4.43, 14.21], [4.3, 2.95, 15.04], [2.88, 2.99, 16.77], [4.4, 4.39, 17.55], [2.87, 8.84, 6.56], [4.31, 7.37, 7.4], [2.87, 7.37, 9.08], [4.31, 5.9, 9.94], [2.87, 8.84, 11.65], [4.31, 7.37, 12.5], [2.88, 7.37, 14.21], [4.31, 5.89, 15.06], [2.87, 5.89, 16.79], [4.31, 7.35, 17.54], [5.75, 2.95, 6.56], [7.18, 1.47, 7.4], [5.74, 1.47, 9.08], [7.18, 8.84, 9.94], [5.75, 2.95, 11.65], [7.18, 1.47, 12.5], [5.75, 1.47, 14.2], [7.18, 8.84, 15.04], [5.74, 0.01, 16.79], [7.22, 1.4, 17.54], [5.75, 5.89, 6.56], [7.18, 4.42, 7.4], [5.74, 4.42, 9.08], [7.18, 2.95, 9.94], [5.75, 5.9, 11.65], [7.18, 4.42, 12.5], [5.75, 4.42, 14.21], [7.19, 2.93, 15.06], [5.74, 2.9, 16.74], [7.12, 4.36, 17.52], [5.75, 8.84, 6.56], [7.18, 7.37, 7.4], [5.74, 7.37, 9.08], [7.18, 5.9, 9.94], [5.75, 8.84, 11.65], [7.18, 7.37, 12.5], [5.74, 7.37, 14.21], [7.16, 5.9, 15.06], [5.75, 5.89, 16.8], [7.2, 7.49, 17.58], [0.84, 1.06, 29.28], [3.42, 0.17, 29.28], [2.56, 1.94, 27.44], [1.7, 8.13, 27.42], [3.42, 0.17, 25.41], [0.84, 1.05, 25.42], [1.69, 8.11, 23.44], [2.54, 1.92, 23.42], [0.81, 0.99, 21.43], [3.37, 0.14, 21.45], [2.41, 1.74, 19.35], [1.63, 8.0, 19.42], [2.56, 6.36, 29.28], [5.15, 5.48, 29.28], [4.29, 7.25, 27.44], [3.42, 4.59, 27.42], [5.15, 5.48, 25.41], [2.56, 6.36, 25.42], [3.45, 4.58, 23.43], [4.29, 7.25, 23.42], [2.58, 6.31, 21.43], [5.2, 5.52, 21.44], [4.3, 7.28, 19.55], [3.5, 4.56, 19.45], [6.01, 8.13, 29.28], [8.59, 7.25, 29.28], [7.73, 0.17, 27.44], [6.87, 6.36, 27.42], [8.59, 7.25, 25.41], [6.01, 8.13, 25.42], [6.88, 6.38, 23.44], [7.72, 0.19, 23.43], [6.0, 8.18, 21.44], [8.61, 7.25, 21.5], [7.57, 0.34, 19.36], [7.0, 6.49, 19.43], [7.73, 4.59, 29.28], [1.7, 3.71, 29.28], [0.84, 5.48, 27.44], [8.59, 2.82, 27.42], [1.7, 3.71, 25.41], [7.73, 4.59, 25.42], [8.59, 2.82, 23.43], [0.85, 5.46, 23.43], [7.76, 4.65, 21.45], [1.75, 3.67, 21.46], [0.98, 5.25, 19.43], [8.58, 2.82, 19.68], [4.29, 2.82, 29.28], [6.87, 1.94, 29.28], [6.01, 3.71, 27.44], [5.14, 1.06, 27.42], [6.87, 1.94, 25.41], [4.28, 2.82, 25.42], [5.13, 1.07, 23.43], [6.02, 3.73, 23.43], [4.28, 2.83, 21.45], [6.82, 1.97, 21.45], [6.15, 3.97, 19.34], [5.06, 1.1, 19.47]], "relaxed_positions_A": [[8.62, 2.95, 6.56], [1.43, 1.47, 7.4], [8.62, 1.47, 9.08], [1.43, 8.84, 9.94], [0.0, 2.95, 11.65], [1.44, 1.47, 12.5], [0.0, 1.48, 14.21], [1.45, 0.02, 15.04], [0.03, 8.82, 16.73], [1.54, 1.51, 17.5], [8.62, 5.89, 6.56], [1.43, 4.42, 7.4], [8.62, 4.42, 9.08], [1.43, 2.95, 9.94], [0.0, 5.9, 11.65], [1.44, 4.42, 12.5], [8.62, 4.41, 14.22], [1.43, 2.96, 15.08], [8.62, 2.95, 16.88], [1.39, 4.54, 17.51], [8.62, 8.84, 6.56], [1.43, 7.37, 7.4], [8.62, 7.37, 9.08], [1.43, 5.9, 9.94], [0.0, 8.84, 11.65], [1.44, 7.37, 12.5], [-0.0, 7.37, 14.19], [1.43, 5.9, 15.04], [8.58, 5.92, 16.74], [1.44, 7.35, 17.37], [2.87, 2.95, 6.56], [4.31, 1.47, 7.4], [2.87, 1.47, 9.08], [4.31, 8.84, 9.94], [2.87, 2.95, 11.65], [4.31, 1.47, 12.5], [2.87, 1.48, 14.2], [4.31, -0.01, 15.04], [2.88, 8.84, 16.75], [4.31, 1.46, 17.39], [2.87, 5.89, 6.56], [4.31, 4.42, 7.4], [2.87, 4.42, 9.08], [4.31, 2.95, 9.94], [2.87, 5.9, 11.65], [4.31, 4.42, 12.5], [2.87, 4.42, 14.2], [4.31, 2.95, 15.04], [2.88, 3.0, 16.75], [4.31, 4.43, 17.4], [2.87, 8.84, 6.56], [4.31, 7.37, 7.4], [2.87, 7.37, 9.08], [4.31, 5.9, 9.94], [2.87, 8.84, 11.65], [4.31, 7.37, 12.5], [2.87, 7.37, 14.19], [4.31, 5.9, 15.05], [2.86, 5.91, 16.75], [4.31, 7.36, 17.52], [5.75, 2.95, 6.56], [7.18, 1.47, 7.4], [5.74, 1.47, 9.08], [7.18, 8.84, 9.94], [5.75, 2.95, 11.65], [7.18, 1.47, 12.5], [5.75, 1.47, 14.2], [7.19, 8.84, 15.04], [5.75, -0.02, 16.74], [7.22, 1.35, 17.51], [5.75, 5.89, 6.56], [7.18, 4.42, 7.4], [5.74, 4.42, 9.08], [7.18, 2.95, 9.94], [5.75, 5.9, 11.65], [7.18, 4.42, 12.5], [5.74, 4.42, 14.2], [7.19, 2.93, 15.08], [5.73, 2.89, 16.75], [7.07, 4.38, 17.5], [5.75, 8.84, 6.56], [7.18, 7.37, 7.4], [5.74, 7.37, 9.08], [7.18, 5.9, 9.94], [5.75, 8.84, 11.65], [7.18, 7.37, 12.5], [5.74, 7.37, 14.19], [7.16, 5.88, 15.04], [5.73, 5.89, 16.76], [7.18, 7.39, 17.38], [0.85, 1.15, 29.37], [3.43, 0.26, 29.38], [2.57, 2.04, 27.53], [1.71, 8.22, 27.51], [3.43, 0.26, 25.5], [0.85, 1.15, 25.51], [1.7, 8.19, 23.52], [2.54, 1.98, 23.53], [0.8, 1.08, 21.57], [3.38, 0.22, 21.46], [2.2, 1.68, 19.43], [1.42, 7.95, 19.35], [2.57, 6.46, 29.37], [5.16, 5.57, 29.38], [4.3, 7.34, 27.53], [3.43, 4.69, 27.51], [5.16, 5.57, 25.5], [2.57, 6.45, 25.51], [3.47, 4.69, 23.52], [4.29, 7.34, 23.51], [2.6, 6.4, 21.48], [5.21, 5.62, 21.47], [4.3, 7.35, 19.55], [3.64, 4.24, 19.37], [6.02, 8.22, 29.37], [8.6, 7.34, 29.38], [7.74, 0.27, 27.53], [6.88, 6.45, 27.51], [8.6, 7.34, 25.5], [6.02, 8.22, 25.51], [6.88, 6.49, 23.52], [7.7, 0.28, 23.53], [5.99, 8.28, 21.47], [8.61, 7.34, 21.63], [7.45, 0.65, 19.47], [7.2, 6.75, 19.35], [7.74, 4.69, 29.37], [1.71, 3.8, 29.38], [0.85, 5.57, 27.53], [8.6, 2.92, 27.51], [1.71, 3.8, 25.5], [7.74, 4.68, 25.51], [8.6, 2.92, 23.54], [0.89, 5.55, 23.53], [7.79, 4.76, 21.57], [1.78, 3.77, 21.58], [1.15, 5.2, 19.47], [8.6, 2.93, 19.78], [4.3, 2.92, 29.37], [6.88, 2.03, 29.38], [6.02, 3.8, 27.53], [5.15, 1.15, 27.51], [6.88, 2.03, 25.5], [4.29, 2.92, 25.51], [5.12, 1.15, 23.52], [6.04, 3.85, 23.53], [4.29, 2.91, 21.67], [6.81, 2.07, 21.58], [6.39, 4.19, 19.42], [4.96, 1.6, 19.36]], "largest_force_eV_per_A": 0.032}, "run_times": ["structure search with the learned potential PET-MAD and D3 (150 atoms): 280 s on 16 vCPUs (AMD EPYC).", "r²SCAN+rVV10 relaxation of a slab in our DFT code, 3 runs (60 to 150 atoms): 30 to 478 s each on 16 vCPUs (AMD EPYC, Intel Xeon).", "r²SCAN+rVV10 single point of a slab in our DFT code, 3 runs (60 to 150 atoms): 42 to 291 s each on 16 vCPUs (AMD EPYC, Intel Xeon)."]}